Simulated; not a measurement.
{"formula": "Cu2CdGeTe2Se2", "space_group": "C2", "property": "dielectric response", "method": {"name": "r²SCAN perturbation theory for the field, and r²SCAN+rVV10 finite displacements for the vibrations, at 0 K", "program": "dft", "known_error": "In our tests against measurements, in r²SCAN, electronic permittivities were typically 5% off (81 crystals)."}, "notes": ["The remaining notes are on the crystal's structure and ground state.", "The ground state's two gaps alone don't show whether spin–orbit coupling has inverted the bands.", "r²SCAN+rVV10 puts Cu's and Ag's filled d levels too high, so such a compound's gap is typically 0.6 to 1.1 eV too narrow, and can close."], "caution": "Some of these results are doubtful; see the notes after them.", "values": {"static_permittivity": null, "electronic_permittivity": null, "ionic_permittivity": null, "refractive_index": null, "principal_refractive_indices": null, "birefringence": null, "reflectance_below_the_gap": null, "electronic_polarisability_Å3_per_formula_unit": null, "static_permittivity_tensor": null, "electronic_permittivity_tensor": null, "born_charges_e": null, "infrared_active_frequencies_cm-1": null, "permittivity_that_each_adds": null, "other_optical_frequencies_cm-1": null, "highest_polar_longitudinal_frequency_cm-1": null}, "structure": {"cell": {"a": 12.835, "b": 5.953, "c": 5.943, "beta": 116.65}, "sites": [["Cu", "4c", 0.2498, 0, 0.2764], ["Cd", "2a", 0, 0.4912, 0], ["Ge", "2b", 0, 0.0285, 0.5], ["Te", "4c", 0.1401, 0.7749, 0.8708], ["Se", "4c", 0.1336, 0.2421, 0.3976]], "relaxed_in": "r²SCAN+rVV10", "starting_structure": "a calculated one from the Open Quantum Materials Database"}, "ground_state": {"method": "r²SCAN+rVV10", "program": "dft", "energy_above_hull_meV_per_atom": 21, "magnetic_order": "none"}, "notes_on_the_results": {"notes": ["The numbers that follow are only as calculated, and are too unsure to count as results. In r²SCAN+rVV10 the least direct gap is only 0.18 eV, under our limit of 0.3 eV, below which the response to a field may not be converged.", "Electronic permittivity ε∞, with the ions held: 12.89 along b, and from 12.74 to 14.95 in the plane of a and c, with a mean of 13.53. Well below the gap and above the vibrations, the mean gives a refractive index of 3.678, and the birefringence is 0.296. The least direct gap is only 0.18 eV in r²SCAN+rVV10, whose gaps are usually too narrow, so the electronic permittivity and the figures that grow with it may be too large. In our tests r²SCAN's ε∞ was 7% above measurement in GaAs, but 29% in Cu₂O, whose band edge has d states.", "Born charges in e, as means over directions: Cu +0.90 (principal values +0.68, +0.99 and +1.03), Cd +2.45 (principal values +2.10, +2.60 and +2.65), Ge +2.44 (principal values +2.25, +2.26 and +2.82), Te −1.34 (principal values −2.16, −1.19 and −0.66), Se −2.01 (principal values −2.81, −1.95 and −1.27).", "Static permittivity, with the ions free and the cell held: 15.6 along b, and from 15.2 to 16.8 in the plane of a and c, with a mean of 15.9. Of the 2.33 that the ions add to the mean permittivity, 0.31 comes from the vibration at 143 cm⁻¹ (kinetic energy 45% Cu, 25% Cd and 22% Te), 0.23 from that at 137 cm⁻¹ (39% Te, 38% Cd and 20% Cu) and 0.23 from that at 251 cm⁻¹ (61% Ge and 35% Se). The polar vibrations' mean frequency, weighted by what each adds and taken over inverse squares, is 133 cm⁻¹. That leaves out those under 44 cm⁻¹, which together add only 0.05.", "Optical vibrations at Γ, without the longitudinal shift, run from 44 to 251 cm⁻¹, and number 21. The lowest optical vibration's kinetic energy is 31% Cd, 28% Te, 24% Cu and 15% Se, and the highest one's 61% Ge and 35% Se. With the field that a long polar wave brings, the highest frequency in any direction is 257 cm⁻¹.", "Spin–orbit coupling may invert the bands, and these values, which leave it out, could then be far off."]}, "run_times": {"this_property": ["r²SCAN+rVV10 finite-difference Γ-point phonons with their ground state (8 atoms, 200 k-points): 3.0 min on 16 vCPUs (AMD EPYC).", "r²SCAN DFPT permittivity and Born charges with their ground state (8 atoms, 200 k-points, 9×9×9 k-mesh for the density and further k-points of its own for the field's response): 2.4 min on 16 vCPUs (AMD EPYC).", "Together these used 86 vCPU-minutes."]}}